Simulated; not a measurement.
{"formula": "Sr3TaN3", "space_group": "P6_3/m", "property": "spin–orbit splittings at the band edges", "method": {"name": "r²SCAN with spin–orbit coupling", "program": "dft", "known_error": "In our tests on 11 semiconductors with no atom heavier than tellurium, r²SCAN's split-off energies were typically 5% under the measured ones (in Carrier and Wei, arXiv:cond-mat/0403409), while its gaps are usually too narrow, and its spin splittings have had only one test against measurement (Sakano et al., arXiv:1205.3005)."}, "notes": ["The bands, and so the gap, were made self-consistent with spin–orbit coupling, with no atom moved.", "The crystal has an inversion, which with time reversal keeps every level twofold, so no band's spins are split.", "Coordinates of k are in the reciprocal axes of the conventional cell.", "The remaining notes are on the crystal's structure and ground state.", "The gap in r²SCAN is typically 20 to 30% too narrow, by our tests."], "values": {"r²SCAN_gap_without_the_coupling_eV": 1.2, "r²SCAN_gap_with_the_coupling_eV": 1.19, "valence_top_at": "H", "conduction_bottom_at": "near k = (0, 0, 0.46)", "valence_spin_splitting_meV": 0, "valence_spin_splitting_coefficient_α_eV_Å": 0, "conduction_spin_splitting_meV": 0, "conduction_spin_splitting_coefficient_α_eV_Å": 0}, "structure": {"cell": {"a": 7.901, "c": 5.482}, "sites": [["Sr", "6h", 0.357, 0.1147, 0.25], ["Ta", "2c", "1/3", "2/3", 0.25], ["N", "6h", 0.1328, 0.74, 0.25]], "relaxed_in": "r²SCAN", "starting_structure": "a calculated one from the Alexandria database"}, "ground_state": {"method": "r²SCAN", "program": "dft", "energy_above_hull_meV_per_atom": 92, "magnetic_order": "none"}, "notes_on_the_results": {"notes": ["Without the coupling, neither edge is a threefold level that lies clear of the other bands, so no split-off energy is given."]}, "run_times": {"this_property": ["r²SCAN+SOC single point with band energies (14 atoms, 45 k-points, with a search for the band edges over many further k-points): 7 s on 16 vCPUs (AMD EPYC)."]}}